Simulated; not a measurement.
{"material": "amorphous In₅₉Al₃₂Zn₉ oxide", "nominal_atomic_percent": {"Al": 13.03, "In": 24.03, "O": 59.27, "Zn": 3.67}, "how_its_cells_were_made": "The learned potential PET-MAD-S 1.6 cooled 6 melts of about 100 atoms (starting temperature 3300 to 3800 K) at 72 to 83 K/ps, with its pressure corrected to DFT's, to 45% of their starting temperature, and then to 300 K in a few ps. VASP, in r²SCAN+rVV10 without spin, then relaxed each glass's atoms and volume at 0 K. Springs kept the hot anions from pairing. So fast a quench leaves more disorder than a real glass has, and the composition may really crystallise or unmix.", "cells": 6, "density": {"method": "The volume that VASP's r²SCAN+rVV10 gave after the learned potential's quench.", "known_error": "It was 4% from the measured density (root mean square) in 45 oxide glasses and dense films.", "g_per_cm3": 5.69}, "thermal_conductivity": {"method": "Calculated by the harmonic theory of Allen and Feldman, in r²SCAN+rVV10 without spin, by our plane-wave PAW DFT code. That relaxed each cell's atoms again at its volume, to 0.003 eV/Å, and found its force constants by perturbation theory, at 500 eV and Γ. They were interpolated to 4×4×4 wavevectors, with the long-ranged forces of the Born charges. A mode's diffusivity sums its couplings to the others by the heat flux, and we gave that sum's delta function a Gaussian's standard deviation of 1.1 to 1.2 meV, which is four spacings of the lower half of the modes. The modes have Bose–Einstein statistics, and the structure is frozen at every temperature. Anharmonicity, the long free paths of sound waves, any electrons' heat and a film's interfaces are left out.", "known_error": "It usually reads low, and it failed its check on films. For about 55 bulk oxide glasses at room temperature, it gave a median 0.8 of the measured value, and 0.65 to 1.1 for eight in ten. About a quarter of those were measured as diffusivities, which we multiplied by our own heat capacities. For 19 oxide and nitride films the median was 0.8 too, but that range was 0.5 to 1.6, and it predicted the changes between one laboratory's films no better than assuming none. In–Zn and In–Ga–Zn oxides read 0.45 to 0.75, and no oxide of Hf or Zr could be checked. Other temperatures are nearly unchecked, and the cold values can be much lower still, as Si₃N₄'s was at 100 K.", "numerical_tests": "In tests on three to fourteen oxide cells each, other k-points, a higher cutoff or HSE06 moved the value at 300 K by under 2%. Twice the atoms moved Al₂O₃'s by 2%, and SiO₂'s by −1 ± 8%. VASP's force constants, with our own sum, agreed within 3% in two cells.", "at_300_k_w_per_m_k": 0.771, "its_standard_error_over_the_cells": 0.03, "by_cell_at_300_k_w_per_m_k": {"1": 0.778, "2": 0.698, "3": 0.863, "4": 0.723, "5": 0.833, "6": 0.728}, "thermal_diffusivity_at_300_k_mm2_per_s": 0.312, "by_temperature_w_per_m_k": {"100 K": 0.412, "150 K": 0.552, "200 K": 0.651, "250 K": 0.721, "300 K": 0.771, "400 K": 0.832, "500 K": 0.866, "600 K": 0.886}}, "minimum_thermal_conductivity": {"method": "Cahill and Pohl's formula, for comparison, with the speeds of sound from Voigt's averages of VASP's r²SCAN+rVV10 elastic constants. For those a learned potential proposed how the ions follow a strain.", "known_error": "For about 75 oxides and nitrides, the value at 300 K was a median 1.0 times the measured one, and 0.7 to 1.6 for eight in ten. Such cells' Young's moduli average about a fifth under the measured ones, so the speeds are probably a tenth low.", "longitudinal_and_transverse_speeds_km_per_s": [5.3, 2.66], "at_300_k_w_per_m_k": 0.97, "at_high_temperature_w_per_m_k": 1.1}, "thermodynamics": {"method": "Our harmonic sums over the same r²SCAN+rVV10 modes of our DFT code, at constant volume.", "known_error": "They weren't checked against measurements. They leave out anharmonicity, expansion, the glass transition and the configurational entropy.", "heat_capacity_j_per_g_k": {"100 K": 0.181, "150 K": 0.27, "200 K": 0.34, "250 K": 0.393, "300 K": 0.433, "400 K": 0.485, "500 K": 0.514, "600 K": 0.533}, "vibrational_entropy_at_300_k_j_per_k_and_mole_of_atoms": 19.8, "zero_point_energy_mev_per_atom": 69.7}, "vibrations": {"method": "Our sums over the same harmonic r²SCAN+rVV10 modes and Allen–Feldman diffusivities of our DFT code, with the cells pooled. A participation ratio is 1 where all atoms share a mode's energy equally.", "known_error": "They weren't checked against measurements. In four cells of various glasses, VASP's wavenumbers agreed within about 5 cm⁻¹ (root mean square). So small a cell describes the lowest band poorly, and overstates a localised mode's participation ratio.", "columns": ["per cent of the modes", "their mean diffusivity in mm²/s", "per cent of the conductivity at 300 K", "their mean participation ratio at Γ", "per cent of the infrared intensity at Γ, by the Born charges of every cell"], "by_wavenumber_per_cm": {"0 to 50": [1.7, 0.875, 6.2, 0.14, 0.3], "50 to 100": [7.9, 0.476, 16.0, 0.22, 1.1], "100 to 150": [10.5, 0.408, 17.7, 0.27, 2.4], "150 to 200": [9.0, 0.371, 13.5, 0.35, 3.6], "200 to 250": [7.6, 0.283, 8.3, 0.38, 5.1], "250 to 300": [6.2, 0.243, 5.6, 0.37, 5.0], "300 to 350": [6.9, 0.251, 6.1, 0.35, 6.5], "350 to 400": [7.0, 0.255, 5.9, 0.35, 7.8], "400 to 450": [6.6, 0.254, 5.2, 0.32, 10.1], "450 to 500": [6.3, 0.251, 4.5, 0.3, 10.8], "500 to 550": [6.2, 0.24, 3.9, 0.27, 10.1], "550 to 600": [5.2, 0.21, 2.6, 0.22, 6.9], "600 to 650": [4.8, 0.155, 1.6, 0.18, 5.9], "650 to 700": [3.7, 0.141, 1.0, 0.13, 5.9], "700 to 750": [3.1, 0.125, 0.7, 0.11, 5.4], "750 to 800": [3.3, 0.128, 0.6, 0.12, 5.1], "800 to 850": [2.7, 0.121, 0.4, 0.09, 5.8], "850 to 900": [1.0, 0.108, 0.1, 0.06, 1.8], "900 to 950": [0.2, 0.04, 0.0, 0.03, 0.4]}}, "dielectric_response": {"method": "Perturbation theory in r²SCAN+rVV10 by our DFT code, on a shifted 2×2×2 mesh, with the ions' part from the harmonic modes at Γ. One soft mode can dominate that part in a cell, so these are medians over every cell.", "known_error": "These weren't themselves checked against measurements. In 356 oxide cells both constants were a median 2% above those of a method in VASP, whose static constant erred by about 25% against measured oxides. That one was 1.6 to 1.8 times too high for five of nine films with much La or Zr, and only 0.4 to 0.6 of the four highest measured constants, those of Nb₂O₅, SrTa₂O₆, LaLuO₃ and a bismuth borate.", "electronic_dielectric_constant": 3.84, "static_dielectric_constant": 14.2, "mean_born_charges_e": {"Al": 2.77, "In": 3.17, "O": -2.03, "Zn": 2.09}}, "run_times": ["r²SCAN+rVV10 relaxation, perturbation theory with a field and Allen–Feldman sums in our DFT code, 6 runs (98 to 103 atoms): 457 to 611 s each on 16 vCPUs (AMD EPYC)."]}